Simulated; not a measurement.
{"series": "Au vacancy at the dislocations of Au", "what_changes": "the dislocation", "about": "These values are gathered from the members' own records, and the series may have further members that aren't given here. A pair of members is compared in the methods that have both. The methods disagree on it if two put it in opposite orders, each by more than any stated margin, and it's otherwise too close to tell if one is within that margin. Signs are counted likewise. A percentage is null where the mean size is within the margin. Agreement between methods doesn't show that they're right.", "quantities": [{"quantity": "the binding energy at the best place found, in eV (positive for attraction)", "methods_and_checks": ["Plane-wave PAW DFT, on periodic arrays of dislocations 1 to 4 nm apart. PBEsol relaxed the structures, or RPBE those of Fe, Co and Ni, and the other methods are single points. This kind of calculation narrowly missed its check against measurements. r²SCAN gave 9 of 13 bindings within a factor of 1.5 (median error 18%), while H in Al, N in Fe, O in Ta and Ag in Al were 36 to 70% too weak. Differences between like cases had 13 of 16 signs right, but a median error of 53%, where 50% was allowed. That covers only the hosts Al, Fe, Ni, Cu, Ag, Ta and W."], "members": [{"member": "1/2⟨110⟩ 60° dislocation", "PBEsol": 0.08, "r²SCAN": 0.04, "RPBE": 0.03}, {"member": "1/2⟨110⟩ edge dislocation", "PBEsol": 0.09, "r²SCAN": 0.05, "RPBE": 0.02}], "agreement": {"margin": 0.03, "all methods": {"on_each_member's_sign": {"agree": 0, "disagree": 0, "too_close_to_tell": 2}, "on_each_pair's_order": {"agree": 0, "disagree": 0, "too_close_to_tell": 1}}, "r²SCAN against PBEsol": {"on_each_member's_sign": {"agree": 2, "disagree": 0}, "on_each_pair's_order": {"agree": 0, "disagree": 0, "too_close_to_tell": 1}, "mean_difference": -0.04, "mean_absolute_difference_as_percent_of_the_mean_size": 47.1, "mean_absolute_difference_in_changes_between_members_as_percent_of_their_mean_size": null}, "RPBE against PBEsol": {"on_each_member's_sign": {"agree": 0, "disagree": 0, "too_close_to_tell": 2}, "on_each_pair's_order": {"agree": 0, "disagree": 0, "too_close_to_tell": 1}, "mean_difference": -0.06, "mean_absolute_difference_as_percent_of_the_mean_size": 70.6, "mean_absolute_difference_in_changes_between_members_as_percent_of_their_mean_size": null}}}]}